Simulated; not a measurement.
{"formula": "Ba2FeScO6", "space_group": "Fm-3m", "property": "refractive index and optical absorption", "method": {"name": "r²SCAN+U by independent particles, moved to HSE06's gap, without excitons, local fields, phonons or spin–orbit coupling", "program": "dft", "known_error": "We have no test on magnets, and in our tests on 54 other crystals with direct gaps over 1.2 eV, it missed the refractive index measured below the gap by 3% on average."}, "notes": ["In a magnet one shift for all transitions is crude, and those within an ion's own shell, which colour many such crystals, are missing. Its magnetic order, with its orbitals, has less symmetry than the given structure, and so adds to any difference between polarisations. Domains, or warmth, would average that part out.", "The onsets share the error of HSE06's gap. In our tests on 44 magnetic insulators of 3d metals, HSE06 missed the measured gap, mostly an edge of absorption, by 0.7 eV on average, and was usually too wide.", "The remaining notes are on the crystal's structure and ground state.", "In our tests on oxides, the gap in r²SCAN with a U missed measured ones by 0.5 eV on average, and was about as often too wide as too narrow.", "r²SCAN+U can choose the wrong magnetic order, or give one to a crystal that really has none."], "caution": "Some of these results are doubtful; see the notes after them.", "values": {"refractive_index_at_long_wavelengths": 2.54, "electronic_permittivity": 6.46, "refractive_index_at_589_nm": 2.96, "abbe_number": null, "onset_of_direct_absorption_at_1_per_μm_eV": 2.32, "onset_above_band_gap_eV": 0.16, "onset_of_direct_absorption_at_10_per_μm_eV": 2.46, "direct_absorption_at_589_nm_per_μm": 0, "efficiency_of_an_ideal_solar_cell_0.5_μm_thick_by_direct_absorption_percent": 15.5}, "structure": {"cell": {"a": 8.01}, "sites": [["Ba", "8c", 0.25, 0.25, 0.25], ["Fe", "4a", 0, 0, 0], ["Sc", "4b", 0.5, 0.5, 0.5], ["O", "24e", 0.2361, 0, 0]], "relaxed_in": "r²SCAN+U (U = 2.5 eV on Fe)", "starting_structure": "a calculated one from the Alexandria database"}, "ground_state": {"method": "r²SCAN+U", "program": "dft", "energy_above_hull_meV_per_atom": 10, "magnetic_order": "antiferromagnetic"}, "notes_on_the_results": {"notes": ["Every transition is moved up by 1.08 eV, which makes the least direct gap 2.20 eV, as in HSE06. The band gap in HSE06 is 2.16 eV, and without phonons nothing is absorbed between the two.", "The transition across r²SCAN+U's least direct gap is forbidden or nearly so: its Kane energy 2|p|²/m is under 0.01 eV. The first transition at that point whose mean Kane energy is 1 eV or more lies 0.21 eV higher.", "The polarisations' onsets lie close together: their spread, from where one reaches 1 per μm to where all do, is 0.05 eV.", "Up to 9 eV, the mean ε₂, smoothed, has peaks of 7.1 at 2.9 eV, 6.8 at 4.0 eV, 10 at 5.2 eV and 7.2 at 7.3 eV.", "The mean index rises by 0.6452 from 656 to 486 nm, for an Abbe number of 3.1, which doesn't count, since the crystal absorbs at or near those wavelengths.", "Sunlight (AM1.5G) offers 11.3 mA/cm² above the band gap of 2.16 eV, of which a film 500 nm thick on a mirror, with no reflection at its front, absorbs 9.0. With only the radiative loss of a perfect absorber with that gap, a film's efficiency would be 15.5%.", "The order of its spins splits polarisations that the given structure makes alike, so the spread of the onsets is unsure, and the birefringence may owe something to that order.", "The remaining notes are on the crystal's structure and ground state.", "In rougher runs, whose k-points may differ, another magnetic order has nearly the lowest one's energy, and a gap in r²SCAN+U that is about 0.5 eV narrower."]}, "run_times": {"this_property": ["HSE06 single point (20 atoms, 32 k-points, spin-polarised): 44 s on 16 vCPUs (AMD EPYC).", "r²SCAN+U single point with independent-particle optics, 2 runs (20 atoms, 256 k-points, spin-polarised): 38 s (1 k-point for the optics, 66 empty bands) and 18 min (97 empty bands) on 16 vCPUs (AMD EPYC).", "Together these used 5.1 vCPU-hours."]}}